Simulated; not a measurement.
{"formula": "C12H2AgBr2N4", "space_group": "P-1", "property": "Seebeck coefficient against doping and temperature", "of": {"carriers": "holes"}, "method": {"name": "Boltzmann equation at a constant relaxation time, on HSE06's bands with spin–orbit coupling, as our own script fitted them to its levels and r²SCAN's", "program": "The DFT code and BoltzTraP2 26.3.1", "known_error": "In our tests on 16 doped crystals with gaps under 1 eV in r²SCAN, it missed 66 measured coefficients by 20 μV/K in the median, and nine in ten by under 70. Our checks add no k-points between the lines that a note describes, so a value can occasionally be off by several times what they show, above all where many bands cross near an edge, as in a supercell."}, "notes": ["The undoped values hang on the gap, and the coefficient above all on the assumption that electrons and holes have the same relaxation time. At 300 K they hold only for a perfect crystal, since a real one's defects can outnumber so few carriers.", "Each mass is that of one parabolic band with as many holes and the same conductivity or Seebeck coefficient. Those are of the holes alone, and count the undoped crystal's own among them.", "The values without an axis are for grains of all orientations side by side. In so low a symmetry the axes are the conductivity's principal ones, which are found anew at each doping and temperature.", "While one sign of carrier conducts, the coefficient depends on how the relaxation time changes with energy, and not on its length. The second set of values has scattering in proportion to the density of states, which in doped crystals missed measurements by more, nearly always falling short, and sometimes had the wrong sign.", "The highest power factor is sought among the dopings of 10¹⁷ to 10²¹ per cm³ that give the coefficient the carriers' own sign, and leave the Fermi level within 0.5 eV of the gap.", "Doping only moves the Fermi level in the static crystal's bands, which is crude at 10²¹ per cm³. Phonon drag and polarons are left out, and whether the crystal can be so doped or so heated isn't calculated.", "The remaining notes are on the crystal's structure and ground state.", "r²SCAN+rVV10 puts Cu's and Ag's filled d levels too high, so such a compound's gap is typically 0.6 to 1.1 eV too narrow, and can close."], "caution": "Some of these results are doubtful; see the notes after them.", "structure": {"cell": {"a": 7.185, "b": 7.713, "c": 11.509, "alpha": 84.25, "beta": 74.06, "gamma": 65.34}, "sites": [["Ag", "2i", 0.2249, 0.0094, 0.0152], ["C", "2i", 0.139, 0.6895, 0.7882], ["C", "2i", 0.1743, 0.5142, 0.7413], ["C", "2i", 0.18, 0.3743, 0.8301], ["C", "2i", 0.2118, 0.4925, 0.614], ["C", "2i", 0.2217, 0.6475, 0.5388], ["C", "2i", 0.2438, 0.3275, 0.5529], ["C", "2i", 0.2575, 0.6408, 0.4159], ["C", "2i", 0.275, 0.3224, 0.4301], ["C", "2i", 0.2804, 0.4785, 0.3552], ["C", "2i", 0.2941, 0.6041, 0.1426], ["C", "2i", 0.3071, 0.4598, 0.2285], ["C", "2i", 0.3496, 0.2833, 0.1798], ["N", "2i", 0.1062, 0.8354, 0.8283], ["N", "2i", 0.1806, 0.2723, 0.9114], ["N", "2i", 0.2812, 0.7154, 0.066], ["N", "2i", 0.3897, 0.1367, 0.1375], ["H", "2i", 0.2039, 0.7757, 0.5799], ["H", "2i", 0.295, 0.1935, 0.3889], ["Br", "2i", 0.2393, 0.1072, 0.6388], ["Br", "2i", 0.2859, 0.8535, 0.3298]], "relaxed_in": "r²SCAN+rVV10", "starting_structure": "a measured one from the Crystallography Open Database"}, "values": {"net_doping_per_cm3": [1e+18, 1e+19, 1e+20, 1e+21], "seebeck_coefficient_microvolt_per_K": {"300 K": [644, 446, 250, 65], "600 K": [147, 434, 293, 84], "900 K": [55, 114, 266, 88]}, "seebeck_coefficient_with_scattering_by_density_of_states_microvolt_per_K": {"300 K": [600, 402, 209, 53], "600 K": [113, 415, 280, 91], "900 K": [54, 112, 267, 104]}, "seebeck_coefficient_by_axis_microvolt_per_K": {"best conducting": {"300 K": [644, 446, 251, 67], "600 K": [159, 438, 294, 87], "900 K": [71, 129, 270, 91]}, "second": {"300 K": [645, 447, 251, 65], "600 K": [130, 444, 294, 83], "900 K": [20, 101, 270, 87]}, "third": {"300 K": [642, 444, 248, 59], "600 K": [139, 414, 288, 77], "900 K": [61, 95, 249, 82]}}, "conductivity_over_relaxation_time_1e18_per_ohm_m_s": {"300 K": [0.011, 0.11, 1.1, 8.3], "600 K": [0.038, 0.09, 0.8, 6.1], "900 K": [0.27, 0.28, 0.66, 4.6]}, "conductivity_over_relaxation_time_by_axis_1e18_per_ohm_m_s": {"best conducting": {"300 K": [0.018, 0.18, 1.7, 13], "600 K": [0.058, 0.14, 1.2, 9.6], "900 K": [0.41, 0.42, 1.0, 7.4]}, "second": {"300 K": [0.0093, 0.092, 0.9, 6.7], "600 K": [0.03, 0.073, 0.65, 4.9], "900 K": [0.21, 0.22, 0.53, 3.8]}, "third": {"300 K": [0.0076, 0.076, 0.73, 5.3], "600 K": [0.027, 0.058, 0.51, 3.8], "900 K": [0.18, 0.19, 0.42, 2.8]}}, "undoped_seebeck_coefficient_microvolt_per_K": {"300 K": -8, "600 K": 42, "900 K": 48}, "undoped_seebeck_coefficient_with_scattering_by_density_of_states_microvolt_per_K": {"300 K": -125, "600 K": 11, "900 K": 47}, "undoped_seebeck_coefficient_by_axis_microvolt_per_K": {"best conducting": {"300 K": -29, "600 K": 54, "900 K": 65}, "second": {"300 K": -108, "600 K": -11, "900 K": 11}, "third": {"300 K": 151, "600 K": 76, "900 K": 56}}, "undoped_conductivity_over_relaxation_time_1e18_per_ohm_m_s": {"300 K": 9e-05, "600 K": 0.037, "900 K": 0.27}, "undoped_conductivity_over_relaxation_time_by_axis_1e18_per_ohm_m_s": {"best conducting": {"300 K": 0.00014, "600 K": 0.056, "900 K": 0.4}, "second": {"300 K": 6.8e-05, "600 K": 0.029, "900 K": 0.21}, "third": {"300 K": 6.1e-05, "600 K": 0.026, "900 K": 0.18}}, "undoped_carriers_of_each_sign_per_cm3": {"300 K": 3800000000000000.0, "600 K": 2.4e+18, "900 K": 2.4e+19}, "fermi_level_below_the_valence_band_top_eV": {"300 K": [-0.14, -0.08, -0.01, 0.08], "600 K": [-0.27, -0.2, -0.08, 0.07], "900 K": [-0.28, -0.26, -0.16, 0.05]}, "conductivity_mass_in_electron_masses": {"300 K": [2.5, 2.5, 2.5, 3.4], "600 K": [3.5, 3.5, 3.5, 4.6], "900 K": [4.6, 4.6, 4.7, 6.1]}, "seebeck_mass_in_electron_masses": {"300 K": [3.2, 3.2, 3.2, 2.2], "600 K": [2.3, 2.3, 2.2, 1.5], "900 K": [1.7, 1.7, 1.6, 1.0]}, "highest_power_factor_over_relaxation_time_1e10_W_per_m_K2_s": {"300 K": 8.1, "600 K": 8.7, "900 K": 7.1}, "doping_at_that_power_factor_per_cm3": {"300 K": 3e+20, "600 K": 3e+20, "900 K": 3e+20}, "seebeck_coefficient_at_that_power_factor_microvolt_per_K": {"300 K": 175, "600 K": 196, "900 K": 191}, "gap_of_these_bands_eV": 0.55}, "ground_state": {"method": "r²SCAN+rVV10", "program": "dft", "energy_above_hull_meV_per_atom": 478, "magnetic_order": "none"}, "notes_on_the_results": {"notes": ["The bands are r²SCAN's, corrected by a fit to HSE06's own levels at 37 k-points. Near the edges the fit misses a point that is left out of it by about 4 meV, on average.", "The bands have a gap of 0.55 eV, against a gap of 0.33 eV in r²SCAN with spin–orbit coupling.", "Within 0.3 eV of their top, the valence bands have maxima at a point near k = (0.45, 0.15, 0.25) (2 valleys). Here k is in the reciprocal axes of the conventional cell. Valleys with a barrier of under 15 meV between them count as one. Where two bands cross, the interpolation can make the crossing look like a valley.", "The sums count the calculated bands' states within 1.2 eV of the band edges, with BoltzTraP2's limit on the Fermi function's argument (fd._FD_XMAX) set to 60. For the second set, our script finds the mean squared velocity at each energy in bins of 0.005 meV, on up to eight randomly shifted k-meshes.", "BoltzTraP2 interpolated the bands from 948 k-points that symmetry leaves distinct, and misses further points near the edges by about 1 meV. The crystal's lattice planes lie up to 11.1 Å apart, so each k-point near a band edge was put on a line of 16 across the zone, at right angles to those planes. As a check, the sums were repeated with lines of half as many, and with a Fourier series that is smoother from one line to the next, each time with other random shifts. That changes the given tables of Seebeck coefficients and conductivities by 3% or less, with a coefficient's size taken as at least 86 μV/K and at most 500.", "The undoped crystal's own electrons and holes change the coefficient by 10 μV/K or more up to 10¹⁹ per cm³ at 600 K and up to 10²⁰ at 900 K, and the second set's often at heavier doping and lower temperature too. Those values hang on the gap, and on giving electrons and holes the same relaxation time."]}, "run_times": {"this_property": ["r²SCAN single point, 2 runs (42 atoms): 16 s (24 k-points) and 22 s (80 k-points) on 16 vCPUs (AMD EPYC).", "r²SCAN single point with band energies, 3 runs (42 atoms, 48 k-points): from 14 s (bands at 15 k-points) to 34 s (bands at 146 k-points) on 16 vCPUs (AMD EPYC), summing to 66 s.", "r²SCAN+SOC single point with band energies, 6 runs (42 atoms, 32 k-points): from 31 s (bands at 7 k-points) to 2.3 min (bands at 67 k-points) on 16 vCPUs, summing to 7.2 min.", "Gaussian-process model of a hybrid's correction to the bands, 3 runs: 1 s each on 4 vCPUs (Intel Xeon), summing to 3 s.", "HSE06+SOC single point with band energies, 5 runs (42 atoms, 12 k-points, bands at 6 k-points, light settings): 63 s to 7.2 min each on 32 vCPUs, summing to 17 min.", "r²SCAN+SOC single point with band energies, 11 runs (42 atoms, 32 k-points): from 1.7 min to 9.5 min (both of those: bands at 73 k-points) on 16 vCPUs (Intel Xeon), summing to 45 min.", "BoltzTraP2, band interpolation and Boltzmann transport, 3 runs (42 atoms, 4 bands): from 7 s (476 irreducible k-points) to 20 s (948 irreducible k-points) on 4 vCPUs (AMD EPYC), summing to 42 s.", "BoltzTraP2, band interpolation and search for valleys (42 atoms, 4 bands, 149 irreducible k-points): 3 s on 4 vCPUs (AMD EPYC).", "Together these used 24 vCPU-hours."]}}